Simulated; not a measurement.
{"formula": "Ga3AlP4", "space_group": "I-42m", "property": "Seebeck coefficient against doping and temperature", "of": {"carriers": "holes"}, "method": {"name": "Boltzmann equation at a constant relaxation time, on r²SCAN's bands with spin–orbit coupling", "program": "The DFT code and BoltzTraP2 26.3.1"}, "notes": ["BoltzTraP2 interpolated the bands from 357 k-points that symmetry leaves distinct, and misses further points near the edges by about 2 meV.", "Each mass is that of one parabolic band with as many holes and the same conductivity or Seebeck coefficient.", "The values without an axis are for grains of all orientations side by side.", "While one sign of carrier conducts, the coefficient depends on how the relaxation time changes with energy, and not on its length. The second set of values has scattering in proportion to the density of states, which in doped crystals missed measurements by more, nearly always falling short, and sometimes had the wrong sign.", "The highest power factor is sought among the dopings of 10¹⁷ to 10²¹ per cm³ that give the coefficient the carriers' own sign, and leave the Fermi level within 0.5 eV of the gap.", "Doping only moves the Fermi level in the static crystal's bands, which is crude at 10²¹ per cm³. Phonon drag and polarons are left out, and whether the crystal can be so doped or so heated isn't calculated.", "The remaining notes are on the crystal's structure and ground state.", "The gap in r²SCAN is typically 20 to 30% too narrow, by our tests."], "caution": "Some of these results are doubtful; see the notes after them.", "values": {"net_doping_per_cm3": [1e+18, 1e+19, 1e+20, 1e+21], "seebeck_coefficient_microvolt_per_K": {"300 K": [535, 340, 167, 46], "600 K": [640, 442, 250, 89], "900 K": [694, 496, 301, 125]}, "seebeck_coefficient_with_scattering_by_density_of_states_microvolt_per_K": {"300 K": [445, 256, 111, 28], "600 K": [570, 374, 193, 58], "900 K": [633, 436, 245, 85]}, "seebeck_coefficient_by_axis_microvolt_per_K": {"a": {"300 K": [534, 339, 166, 46], "600 K": [639, 442, 250, 89], "900 K": [694, 496, 301, 126]}, "c": {"300 K": [537, 342, 168, 46], "600 K": [641, 443, 251, 89], "900 K": [695, 496, 301, 125]}}, "conductivity_over_relaxation_time_1e18_per_ohm_m_s": {"300 K": [0.052, 0.52, 5.3, 54], "600 K": [0.053, 0.53, 5.3, 53], "900 K": [0.053, 0.53, 5.3, 52]}, "conductivity_over_relaxation_time_by_axis_1e18_per_ohm_m_s": {"a": {"300 K": [0.052, 0.52, 5.3, 54], "600 K": [0.053, 0.53, 5.4, 53], "900 K": [0.053, 0.53, 5.3, 52]}, "c": {"300 K": [0.051, 0.51, 5.2, 54], "600 K": [0.053, 0.53, 5.3, 53], "900 K": [0.053, 0.53, 5.3, 52]}}, "undoped_seebeck_coefficient_microvolt_per_K": {"900 K": -70}, "undoped_seebeck_coefficient_with_scattering_by_density_of_states_microvolt_per_K": {"900 K": -141}, "undoped_seebeck_coefficient_by_axis_microvolt_per_K": {"a": {"900 K": -77}, "c": {"900 K": -54}}, "undoped_conductivity_over_relaxation_time_1e18_per_ohm_m_s": {"900 K": 0.00014}, "undoped_conductivity_over_relaxation_time_by_axis_1e18_per_ohm_m_s": {"a": {"900 K": 0.00014}, "c": {"900 K": 0.00014}}, "undoped_carriers_of_each_sign_per_cm3": {"900 K": 1200000000000000.0}, "fermi_level_below_the_valence_band_top_eV": {"300 K": [-0.08, -0.02, 0.06, 0.25], "600 K": [-0.23, -0.11, 0.02, 0.24], "900 K": [-0.41, -0.23, -0.04, 0.22]}, "conductivity_mass_in_electron_masses": {"300 K": [0.54, 0.54, 0.54, 0.52], "600 K": [0.53, 0.53, 0.53, 0.53], "900 K": [0.53, 0.53, 0.53, 0.54]}, "seebeck_mass_in_electron_masses": {"300 K": [1.4, 1.4, 1.5, 1.5], "600 K": [1.6, 1.6, 1.6, 1.6], "900 K": [1.6, 1.6, 1.6, 1.6]}, "highest_power_factor_over_relaxation_time_1e10_W_per_m_K2_s": {"300 K": 17, "600 K": 46, "900 K": 82}, "doping_at_that_power_factor_per_cm3": {"300 K": 3e+20, "600 K": 5e+20, "900 K": 8e+20}, "seebeck_coefficient_at_that_power_factor_microvolt_per_K": {"300 K": 107, "600 K": 133, "900 K": 138}, "gap_of_these_bands_eV": 1.86}, "structure": {"cell": {"a": 5.459, "c": 10.918}, "sites": [["Ga", "2a", 0, 0, 0], ["Ga", "4d", 0, 0.5, 0.25], ["Al", "2b", 0, 0, 0.5], ["P", "8i", 0.2503, 0.2503, 0.375]], "relaxed_in": "r²SCAN", "starting_structure": "a calculated one from the Alexandria database"}, "ground_state": {"method": "r²SCAN", "program": "dft", "energy_above_hull_meV_per_atom": 3, "magnetic_order": "none"}, "notes_on_the_results": {"notes": ["The bands have a gap of 1.86 eV, against a gap of 1.89 eV without spin–orbit coupling.", "Within 0.3 eV of their top, the valence bands have maxima at Γ (one valley, shared by 2 bands) and at Γ (one valley, 0.08 eV lower).", "The undoped values hang on the gap, and the coefficient above all on the assumption that electrons and holes have the same relaxation time. At 900 K they hold only for a perfect crystal, since a real one's defects can outnumber so few carriers. At 900 K the coefficient can be tens of μV/K off, since the sums count no state over 18 kT from the Fermi level. At 300 and 600 K the gap is too wide for the sums to give them."], "on_the_method": {"known_error": "In our only tests with gaps over 1 eV in r²SCAN, on three oxides and TiCoSb, whose gaps reach 2.2 eV, it fell short of all 14 measured coefficients, typically by a third."}}, "run_times": {"this_property": ["r²SCAN+SOC single point with band energies, 4 runs (8 atoms, 75 k-points): from 10 s (bands at 30 k-points) to 39 s (bands at 200 k-points) on 16 vCPUs (AMD EPYC), summing to 85 s.", "BoltzTraP2, band interpolation and Boltzmann transport (8 atoms, 24 bands, 357 irreducible k-points): 26 s on 4 vCPUs (AMD EPYC).", "BoltzTraP2, band interpolation and search for valleys (8 atoms, 24 bands, 357 irreducible k-points): 23 s on 4 vCPUs (AMD EPYC).", "Together these used 26 vCPU-minutes."]}}